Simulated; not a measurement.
{"formula": "BaCr2(P2O7)2", "space_group": "P-1", "property": "Raman spectrum", "method": {"name": "harmonic modes at Γ, from force constants by displacements in r²SCAN+U, and Raman tensors by perturbation theory in PBEsol, with Placzek's formula for a powder's areas at 532 nm and 300 K, off resonance", "program": "The DFT code, with our own scripts for the modes, their symmetries and their areas", "known_error": "In our tests on 11 magnets with a gap, ten of them with a U, half of 62 measured Raman lines were met within 1.2%, and nine in ten within 3.8%."}, "notes": ["Strongest means of largest area. Widths aren't calculated, and a narrow line may stand taller.", "At third order the DFT code takes a magnet only in a GGA without a U, whose gap is usually far too narrow, and the response may then be several times too large. So the lines' areas, the permittivity and any longitudinal frequency are unsettled, and nothing that rests on them counts as a value.", "Only a few kinds of bond are examined in naming a mode's motion, so it may also stretch others.", "Scattering by magnons is left out.", "The remaining notes are on the crystal's structure and ground state.", "In our tests on oxides, the gap in r²SCAN with a U missed measured ones by 0.5 eV on average, and was about as often too wide as too narrow.", "r²SCAN+U can choose the wrong magnetic order, or give one to a crystal that really has none."], "caution": "Some of these results are doubtful; see the notes after them.", "values": {"lines_allowed_by_symmetry": 30, "strongest_line_cm-1": null, "strongest_line_percent_of_area": null, "strongest_line_efficiency_1e-9_per_cm_per_sr": null, "total_efficiency_1e-9_per_cm_per_sr": null, "lines": [{"frequency_cm-1": 110, "symmetry": "Ag", "area_percent_of_strongest": null, "kinetic_energy_and_motion": "O 59%, Cr 23%, P 18%"}, {"frequency_cm-1": 129, "symmetry": "Ag", "area_percent_of_strongest": null, "kinetic_energy_and_motion": "O 62%, P 20%, Cr 18%"}, {"frequency_cm-1": 163, "symmetry": "Ag", "area_percent_of_strongest": null, "kinetic_energy_and_motion": "O 76%, P 17%; turns P₂O₇ groups"}, {"frequency_cm-1": 182, "symmetry": "Ag", "area_percent_of_strongest": null, "kinetic_energy_and_motion": "O 76%, P 15%"}, {"frequency_cm-1": 186, "symmetry": "Ag", "area_percent_of_strongest": null, "kinetic_energy_and_motion": "O 77%, P 16%"}, {"frequency_cm-1": 216, "symmetry": "Ag", "area_percent_of_strongest": null, "kinetic_energy_and_motion": "O 57%, P 26%, Cr 18%"}, {"frequency_cm-1": 229, "symmetry": "Ag", "area_percent_of_strongest": null, "kinetic_energy_and_motion": "O 78%, P 20%"}, {"frequency_cm-1": 251, "symmetry": "Ag", "area_percent_of_strongest": null, "kinetic_energy_and_motion": "O 72%, Cr 18%; bends P₂O₇ groups"}, {"frequency_cm-1": 272, "symmetry": "Ag", "area_percent_of_strongest": null, "kinetic_energy_and_motion": "O 62%, Cr 34%"}, {"frequency_cm-1": 301, "symmetry": "Ag", "area_percent_of_strongest": null, "kinetic_energy_and_motion": "O 57%, Cr 25%, P 18%"}, {"frequency_cm-1": 324, "symmetry": "Ag", "area_percent_of_strongest": null, "kinetic_energy_and_motion": "O 71%, Cr 23%; bends P₂O₇ groups"}, {"frequency_cm-1": 351, "symmetry": "Ag", "area_percent_of_strongest": null, "kinetic_energy_and_motion": "O 80%, P 19%; bends P₂O₇ groups"}, {"frequency_cm-1": 364, "symmetry": "Ag", "area_percent_of_strongest": null, "kinetic_energy_and_motion": "O 67%, Cr 27%; bends P₂O₇ groups"}, {"frequency_cm-1": 413, "symmetry": "Ag", "area_percent_of_strongest": null, "kinetic_energy_and_motion": "O 74%, Cr 19%; bends P₂O₇ groups"}, {"frequency_cm-1": 419, "symmetry": "Ag", "area_percent_of_strongest": null, "kinetic_energy_and_motion": "O 67%, Cr 26%; bends P₂O₇ groups"}, {"frequency_cm-1": 447, "symmetry": "Ag", "area_percent_of_strongest": null, "kinetic_energy_and_motion": "O 90%; bends P₂O₇ groups"}, {"frequency_cm-1": 525, "symmetry": "Ag", "area_percent_of_strongest": null, "kinetic_energy_and_motion": "O 72%, P 21%; bends P₂O₇ groups"}, {"frequency_cm-1": 528, "symmetry": "Ag", "area_percent_of_strongest": null, "kinetic_energy_and_motion": "O 76%; bends P₂O₇ groups"}, {"frequency_cm-1": 562, "symmetry": "Ag", "area_percent_of_strongest": null, "kinetic_energy_and_motion": "O 63%, P 31%; bends P₂O₇ groups"}, {"frequency_cm-1": 582, "symmetry": "Ag", "area_percent_of_strongest": null, "kinetic_energy_and_motion": "O 73%, P 26%; bends P₂O₇ groups"}, {"frequency_cm-1": 607, "symmetry": "Ag", "area_percent_of_strongest": null, "kinetic_energy_and_motion": "O 82%; bends P₂O₇ groups"}, {"frequency_cm-1": 637, "symmetry": "Ag", "area_percent_of_strongest": null, "kinetic_energy_and_motion": "O 69%, P 25%; bends P₂O₇ groups"}, {"frequency_cm-1": 779, "symmetry": "Ag", "area_percent_of_strongest": null, "kinetic_energy_and_motion": "O 54%, P 46%; stretches P–O symmetrically"}, {"frequency_cm-1": 931, "symmetry": "Ag", "area_percent_of_strongest": null, "kinetic_energy_and_motion": "O 77%, P 23%; stretches P–O antisymmetrically"}, {"frequency_cm-1": 1012, "symmetry": "Ag", "area_percent_of_strongest": null, "kinetic_energy_and_motion": "O 86%; stretches P–O"}, {"frequency_cm-1": 1026, "symmetry": "Ag", "area_percent_of_strongest": null, "kinetic_energy_and_motion": "O 70%, P 30%; stretches P–O"}, {"frequency_cm-1": 1072, "symmetry": "Ag", "area_percent_of_strongest": null, "kinetic_energy_and_motion": "O 58%, P 42%; stretches P–O antisymmetrically"}, {"frequency_cm-1": 1095, "symmetry": "Ag", "area_percent_of_strongest": null, "kinetic_energy_and_motion": "O 69%, P 31%; stretches P–O"}, {"frequency_cm-1": 1108, "symmetry": "Ag", "area_percent_of_strongest": null, "kinetic_energy_and_motion": "O 67%, P 33%; stretches P–O"}, {"frequency_cm-1": 1177, "symmetry": "Ag", "area_percent_of_strongest": null, "kinetic_energy_and_motion": "O 61%, P 39%; stretches P–O antisymmetrically"}], "optical_modes_by_where_symmetry_allows_them": {"Raman": "30Ag", "infrared": "30Au"}, "mean_electronic_permittivity_in_PBEsol": null}, "structure": {"cell": {"a": 6.151, "b": 6.2, "c": 7.812, "alpha": 96.53, "beta": 101.63, "gamma": 105.53}, "sites": [["Ba", "1a", 0, 0, 0], ["Cr", "2i", 0.3746, 0.6916, 0.2263], ["P", "2i", 0.181, 0.4619, 0.805], ["P", "2i", 0.4822, 0.2471, 0.3355], ["O", "2i", 0.0685, 0.684, 0.2703], ["O", "2i", 0.2138, 0.6395, 0.9675], ["O", "2i", 0.2574, 0.6019, 0.6559], ["O", "2i", 0.3156, 0.3649, 0.2386], ["O", "2i", 0.3297, 0.3028, 0.8398], ["O", "2i", 0.4314, 0.0193, 0.2155], ["O", "2i", 0.4664, 0.2329, 0.5226]], "relaxed_in": "r²SCAN+U (U = 1 eV on Cr)", "starting_structure": "a calculated one from the Materials Project"}, "ground_state": {"method": "r²SCAN+U", "program": "dft", "energy_above_hull_meV_per_atom": 0, "magnetic_order": "antiferromagnetic"}, "notes_on_the_results": {"notes": ["By the unsettled areas, the line of largest area, at 1177 cm⁻¹ and of symmetry Ag, has an efficiency of 62.1 × 10⁻⁹ per cm and steradian, and 13% of the area of all the lines. Together, they have 480 × 10⁻⁹ per cm and steradian.", "In the vibration at 1177 cm⁻¹, with the largest move of an atom taken as 0.1 Å, the first-order changes of length include −0.06 to +0.16 Å for P–O (1.50 to 1.61 Å long, and changing most at 1.50) and −0.09 to +0.02 Å for Cr–O (1.95 to 2.01 Å long, and changing most at 1.95).", "For the three strongest lines by the unsettled areas, the sites with at least 15% of the kinetic energy are: O7 (55%) and P2 (39%) in the Ag line at 1177 cm⁻¹; O1 (50%) and P1 (26%) in the Ag line at 1108 cm⁻¹; O2 (40%), O1 (33%) and P1 (18%) in the Ag line at 229 cm⁻¹. An element's sites are numbered in the structure's order.", "With a least direct gap of only 1.99 eV in PBEsol, the Raman strengths are rough, and in our test a gap of 1.2 eV gave ZnO the wrong strongest line. They grow fast as a gap narrows, so any error in the gap shows in them, and a laser of 2.33 eV that is near the real gap, or above it, gives other strengths, by resonance.", "A separate calculation of its harmonic spectrum, by frozen waves, found no imaginary mode at its own wavevectors."]}, "run_times": {"this_property": ["r²SCAN+U finite-difference Γ-point phonons with their ground state (42 atoms, 24 k-points, spin-polarised): 2.1 h on 16 vCPUs (AMD EPYC).", "PBEsol single point, 2 runs (42 atoms, spin-polarised): 18 s (24 k-points) and 35 s (72 k-points) on 16 vCPUs.", "PBEsol DFPT Raman tensors and χ⁽²⁾ with their ground state (42 atoms, 32 k-points, 32-point k-mesh for the field's response in a reduced basis, spin-polarised): 40 min on 32 vCPUs (AMD EPYC).", "PBEsol single point with band energies, 2 runs (42 atoms, 72 k-points, spin-polarised): 24 s (bands at 16 k-points) and 52 s (bands at 78 k-points) on 16 vCPUs (AMD EPYC).", "Together these used 56 vCPU-hours."]}}